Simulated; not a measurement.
{"formula": "Rh3BiTe", "space_group": "Pmc2_1", "property": "plasma frequency and Fermi velocity", "method": {"name": "r²SCAN", "program": "The DFT code and BoltzTraP2 26.3.1", "known_error": "In our tests on 28 metals, its plasma frequencies missed the measured ones by 13% in the median and were mostly too high, most of all in the magnets Fe and FeSn, at 1.7 and 2.6 times the measured."}, "notes": ["BoltzTraP2 interpolated the bands from 192 irreducible k-points. The sums over the Fermi surface are at 300 K, without spin–orbit coupling. The plasma frequency is Drude's, unscreened. All electrons are taken to have one mean free path λ, which isn't calculated. Correlations that make electrons heavier are left out."], "structure": {"cell": {"a": 4.203, "b": 7.534, "c": 6.363}, "sites": [["Rh", "2a", 0, 0.0618, 0], ["Rh", "2a", 0, 0.3081, 0.4205], ["Rh", "2b", 0.5, 0.1833, 0.6985], ["Bi", "2b", 0.5, 0.1634, 0.251], ["Te", "2a", 0, 0.3655, 0.8091]], "relaxed_in": "r²SCAN", "starting_structure": "a calculated one from the Alexandria database"}, "values": {"plasma_frequency_eV": 2.77, "rms_fermi_velocity_1e5_m_per_s": 3.09, "resistivity_times_mean_free_path_1e-16_ohm_m2": 21.8, "lowest_plasma_frequency_eV": 1.63, "highest_plasma_frequency_eV": 3.21, "resistivity_times_mean_free_path_along_best_axis_1e-16_ohm_m2": 16.6, "resistivity_times_mean_free_path_along_worst_axis_1e-16_ohm_m2": 49.3}, "ground_state": {"method": "r²SCAN", "program": "dft", "energy_above_hull_meV_per_atom": 97, "magnetic_order": "none"}, "notes_on_the_results": {"notes": ["The plasma frequency is 3.21 eV along a, 3.16 along c and 1.63 along b, with a root mean square of 2.77. On their own k-mesh, these sums have 0.62 states per eV and atom at the Fermi level.", "The resistivity times λ is 16.6 × 10⁻¹⁶ Ω m² along c, 17.5 along a and 49.3 along b, with a harmonic mean of 21.8."]}, "run_times": {"this_property": ["r²SCAN single point with band energies, 3 runs (10 atoms, 224 k-points): from 12 s (bands at 75 k-points) to 64 s (bands at 320 k-points) on 16 vCPUs (AMD EPYC), summing to 94 s.", "BoltzTraP2, band interpolation and Boltzmann transport, 2 runs (10 atoms, 5 bands): 2 s (75 irreducible k-points) and 2 s (192 irreducible k-points) on 4 vCPUs (Intel Xeon).", "Together these used 25 vCPU-minutes."]}}